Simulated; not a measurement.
{"formula": "BaLaAgO3", "space_group": "P2_1/m", "property": "large polarons", "method": {"name": "r²SCAN, by Fröhlich's model and Feynman's solution of it, from the band masses, the Born charges and the vibrations at Γ", "program": "dft", "known_error": "In our tests on six simple semiconductors and halides, the electrons' coupling lay within 20% of the value that follows from measurements in five (listed by Devreese, arXiv:cond-mat/0004497) and was half of it in CuCl (whose measured phonon we took from memory), and holes, edges of d or f bands and compounds of Pb, Bi or Po weren't tested."}, "notes": ["Masses are in electron masses, at the polar phonons' energy from each band edge, and α is the Fröhlich coupling. The model leaves out short-range forces, which can trap a carrier whatever its α.", "Here k is in the reciprocal vectors of the cell that is given.", "The remaining notes are on the crystal's structure and ground state.", "r²SCAN puts Cu's and Ag's filled d levels too high, so such a compound's gap is typically 0.8 to 1.5 eV too narrow, and can close."], "caution": "Some of these results are doubtful; see the notes after them.", "values": {"electron_frohlich_coupling": 3.09, "electron_polaron_binding_meV": 150, "electron_polaron_mass_m_e": 2.0, "hole_frohlich_coupling": null, "hole_polaron_binding_meV": null, "hole_polaron_mass_m_e": null, "mean_longitudinal_polar_phonon_meV": 46}, "structure": {"cell": {"a": 7, "b": 3.85, "c": 9.408, "beta": 104.71}, "sites": [["Ag", "2e", 0.2066, 0.25, 0.0036], ["Ba", "2e", 0.4658, 0.25, 0.6853], ["La", "2e", 0.0314, 0.25, 0.3339], ["O", "2e", 0.151, 0.25, 0.7802], ["O", "2e", 0.299, 0.25, 0.2274], ["O", "2e", 0.799, 0.25, 0.5005]], "relaxed_in": "r²SCAN", "starting_structure": "a calculated one from the Alexandria database"}, "ground_state": {"method": "r²SCAN", "program": "dft", "energy_above_hull_meV_per_atom": 47, "magnetic_order": "none"}, "notes_on_the_results": {"notes": ["ε∞ is 4.19 and ε₀ is 15.4, and 1/ε∞ − 1/ε₀, as a mean over directions, is 0.173. The longitudinal polar modes that screen most lie between 26 and 71 meV.", "Electrons, at Γ: the conductivity mass is 1.0, and α uses ⟨√m⟩² = 1.1. Summed over the polar modes, α is 3.09, and with a mean phonon of 46 meV the length √(ħ/2mω) is 8.8 Å. The polaron is bound by 150 meV, and its mass is 2.0.", "Holes, at a point near k = (0, 0.45, 0.5): the conductivity mass is 2.1, and α uses ⟨√m⟩² = 2.3. Summed over the polar modes, α is 4.62, and with a mean phonon of 46 meV the length √(ħ/2mω) is 5.9 Å. The polaron is bound by 229 meV, and its mass is 9.2. With the band's anisotropy, the coupling is taken to add to the polaron's mass as α = 5.21 would in a round band. By direction and band, the masses run from about 1.3 to 4.8 or more, so one mass stands for them only roughly. So heavy a carrier, with so short a length, may really be a small polaron, which this model doesn't describe. None of these numbers for the holes counts as a value, since in r²SCAN another valley at a point near k = (0.49, 0.49, −0.01), or a flat stretch of the band, lies within 0.05 eV of their edge, and the model leaves that out."]}, "run_times": {"this_property": ["r²SCAN DFPT Γ-point phonons, permittivity and Born charges with their ground state (12 atoms, 36 k-points, further k-points of its own for the field's response): 39 s on 16 vCPUs (AMD EPYC).", "r²SCAN single point with band energies, 2 runs (12 atoms, 36 k-points): 21 s (bands at 105 k-points) and 21 s (bands at 196 k-points) on 16 vCPUs (Intel Xeon).", "r²SCAN single point with band energies, 4 runs (12 atoms, 36 k-points): from 10 s (bands at 1 k-point) to 16 s (bands at 19 k-points) on 4 vCPUs, summing to 51 s.", "Together these used 25 vCPU-minutes."]}}